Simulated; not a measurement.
{"property": "adsorption energy", "adsorbate": "SiMe4", "adsorbate_name": "tetramethylsilane", "adsorbate_formula": "C4H12Si", "surface": "bare NiAl(110)", "series": ["Adsorption of trimethylsilyl compounds, Me3SiX, on bare NiAl(110), changing the group X", "Adsorption of the methylchlorosilanes on bare NiAl(110), changing the number of Cl", "Adsorption of the methylsilanes on bare NiAl(110), changing the number of methyl groups", "Adsorption of the compounds SiX4 on bare NiAl(110), changing the ligands", "Adsorption of SiMe4 on bare silicides and aluminides, changing the compound"], "definition": "The energy of the slab with one adsorbate, less those of the relaxed clean slab and the free adsorbate, so that a negative one means binding. It has no zero-point, thermal or spin–orbit term.", "method": "Plane-wave PAW DFT, with a dipole correction and Gaussian smearing of 0.2 eV, extrapolated to none. r²SCAN+rVV10 relaxed the slabs at a cutoff of 570 eV with a shifted 2×2 mesh, and their energies are single points with a Γ-centred 3×3 mesh. rev-vdW-DF2 and vdW-DF2 each relaxed the lowest structure and its references again, with no search of its own (so a looser form may be lower in it) and with the slab scaled to its own lattice, at 510 eV (570 for vdW-DF2). The free adsorbate is in a box, at Γ with 0.01 eV of smearing, relaxed from a conformer that the learned potential OrbMol chose. The DFT code's cutoffs are the middle of a smooth edge, and its single points have its search for lower electronic states. The slab's runs have no spin.", "slab": "The slab was cut from the bulk crystal, with 4 atomic layers. The lowest 2 are held at the bulk's places. Its cell has 32 Ni and 32 Al, and one adsorbate on one side, which is 1.08 per nm².", "search": "The learned potential PET-MAD with D3 and another learned potential proposed poses from 240 starts and 48 further moves. DFT took a few steps in 10 trials, and went on to relax 4. The search was for the whole molecule, and didn't look for its reactions, whose products may lie much lower. Starts were put in contact, so a barrier may lie between the gas and a structure here.", "known_errors": "Against 16 measured energies of NH₃ and small organic molecules on Cu, Ag, Au and Pt, r²SCAN+rVV10 failed our check. It missed them by 0.22 eV on average (31% of their mean), always binding too strongly, and changes between like cases by 0.22 eV (42%). The other methods' errors in the energies were 11% in rev-vdW-DF2, 34% in vdW-DF2 and 55% in RPBE (4 cases). None of those adsorbates had Si. Against the RPA on its own structures, on Cu, Ru, Mo and TiN, r²SCAN+rVV10 bound molecules more strongly by 0.42 eV on average (44%, in 38 cases), and atoms and radicals by 0.45 eV (12%, in 17). rev-vdW-DF2 did so by 21% and 13%. In 70 random cases, two searches that were at least as thorough as this one differed by over 0.05 eV in five (by up to 1.2 eV, or about 50%), and in a sixth only one of them found a minimum with the molecule whole. So a lower structure is missed in a few per cent or more. In 25 cases, 1.3 to 2 times the area moved the energy by 0.02 eV on average (1%), and 0.19 at most. On ten metallic faces two more held layers moved CO's and O's energies by 0.06 eV on average (2%), and by 0.13 at most.", "adsorption_energy_eV": {"r²SCAN+rVV10": -0.35, "rev-vdW-DF2": -0.34, "vdW-DF2": -0.33}, "agreement": "The 3 functionals agree on the sign. They span 0.02 eV, or 6% of r²SCAN+rVV10's value.", "in_r²SCAN+rVV10": {"geometry": {"about": "A bond here is a distance within 0.4 Å of the sum of two covalent radii, or 0.3 Å with H.", "binding": "No atom of it is within bonding distance of the surface, and it has no ordinary hydrogen bond.", "pair_that_comes_nearest_to_a_bond_ang": {"adsorbate H to surface Ni": 2.79}, "height_of_its_lowest_C_over_the_outermost_Al_and_Ni_ang": 3.78, "largest_move_in_the_slab_but_for_H_ang": {"Al": 0.02}, "shortest_distance_to_its_periodic_images_ang": 5.1}, "parts_of_the_energy_eV": {"straining_the_slab": 0.0, "straining_the_adsorbate": 0.0, "between_its_periodic_images_without_the_slab": 0.0, "joining_the_two_in_those_shapes": -0.35}, "rVV10's_term_within_the_whole_eV": -0.27, "bader_charges_e": {"net_on_the_adsorbate's_atoms": -0.05}, "dipole_of_the_free_adsorbate_debye": 0.0, "work_function_clean_and_covered_eV": [4.87, 4.73], "d_band_centre_of_the_clean_site_from_the_fermi_level_eV": {"Ni": -1.65}, "structure": {"about": "In Å, from the slab's nearest atom, with z along the outward normal.", "cell_ang": [[11.43, 0.0, 0.0], [-5.715, 8.082, 0.0], [0.0, 0.0, 27.0]], "adsorbate": ["Si -1.50 0.59 4.63", "C -1.48 0.31 6.48", "H -2.39 0.69 6.95", "H -0.63 0.81 6.95", "H -1.41 -0.76 6.72", "C -1.63 2.43 4.28", "H -0.78 2.98 4.70", "H -1.65 2.64 3.21", "H -2.54 2.85 4.71", "C 0.08 -0.07 3.87", "H 0.97 0.42 4.28", "H 0.09 0.09 2.79", "H 0.19 -1.15 4.05", "C -2.96 -0.29 3.87", "H -3.91 0.06 4.30", "H -2.91 -1.37 4.03", "H -3.00 -0.11 2.79"], "nearest_atoms_of_the_slab": ["Ni 0.00 0.00 0.00", "Ni -2.85 0.00 0.00", "Al -1.43 2.02 0.18", "Al -4.29 -2.02 0.19", "Al 1.43 2.02 0.19", "Al -1.43 -2.02 0.19", "Al -4.29 2.02 0.19", "Al 1.43 -2.02 0.19", "Ni -2.86 4.04 0.00", "Ni 0.00 4.04 0.00", "Ni -5.71 0.00 0.00"]}}, "as_the_other_functionals_relaxed_it": {"rev-vdW-DF2": {"lattice_longer_by_percent": 0.8, "distance_from_its_H_to_Ni_ang": 2.86}, "vdW-DF2": {"lattice_longer_by_percent": 2.8, "distance_from_its_H_to_Ni_ang": 3.06}}, "orbital_levels_from_the_vacuum_eV": {"about": "An empty level within 1.2 eV of the vacuum is left out.", "r²SCAN+rVV10": {"free_adsorbate": {"highest_filled": -7.26}}}, "runs_below": "They are those on the slab with its adsorbate, and any that ran out of memory. The references' had like inputs, and are left out with their warnings. The first steps were stopped after six on purpose, which the DFT code can call a failure.", "run_times": ["relaxations with a learned potential, and not DFT (81 atoms): 36 s on one shared H100.", "search for poses with the learned potential PET-MAD-S 1.6.0 and D3 (81 atoms): 1,082 s on 16 vCPUs (AMD EPYC).", "r²SCAN+rVV10 first steps from several poses in the DFT code, 3 runs (81 atoms): 429 to 648 s each on 8 vCPUs (AMD EPYC).", "r²SCAN+rVV10 relaxation, 3 runs (81 atoms): 39 to 112 s each on 8 vCPUs (AMD EPYC).", "r²SCAN+rVV10 single point, 5 runs (81 atoms): 264 to 485 s each on 8 vCPUs (AMD EPYC, Intel Xeon).", "rev-vdW-DF2 relaxation (81 atoms): 367 s on 8 vCPUs (AMD EPYC).", "rev-vdW-DF2 single point (81 atoms): 143 s on 8 vCPUs (AMD EPYC).", "vdW-DF2 relaxation (81 atoms): 127 s on 8 vCPUs (AMD EPYC).", "vdW-DF2 single point (81 atoms): 121 s on 8 vCPUs (AMD EPYC)."]}